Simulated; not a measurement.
{"formula": "BaF2", "space_group": "Fm-3m", "property": "the thermal expansion, the Grüneisen parameter, and the volume and bulk modulus when warm", "method": {"name": "quasi-harmonic phonons, starting from the crystal as relaxed in r²SCAN", "program": "The DFT code; the learned potential PET-OMAD; the learned potential PET-MAD; the learned potential PET-OMat", "settings": {"functional": "r2SCAN", "axes": false}, "run_in": "r²SCAN", "by_quantity": ["bulk modulus: r²SCAN, Reuss's bound at 300 K", "Grüneisen parameter, linear thermal expansion: r²SCAN, quasi-harmonic to first order, at 300 K", "heat capacity: r²SCAN, quasi-harmonic to first order, at constant pressure, with the electrons' part, if any, at 300 K", "mean linear thermal expansion: r²SCAN, quasi-harmonic to first order"], "in_general": "Phonons at a few wavevectors are calculated with the crystal pulled and pushed, after relaxing it in the chosen functional. Grüneisen's relation gives the expansion, at the volume of 0 K. Further anharmonicity and magnetic disorder are left out. For 50 simple crystals at 300 K, PBEsol and r²SCAN were typically 5–10% off measurement, and one time in ten a quarter off (Adachi, 2009; Corruccini and Gniewek, 1961; others). The DFT code gives the forces and stresses. Our own scripts take the compliance and the phonons by finite differences, and sum over the modes. Learned potentials, on structures that they relaxed, usually guide the choice of wavevectors and swelling.", "caveats": ["Learned potentials only chose its wavevectors and screened its stability.", "Here the full approximation takes each frequency as a straight line in the strain. In our test on seven cubic crystals, a fifth to a third of its rise over the first-order value came from that simplification.", "This first-order formula was chosen here over the full quasi-harmonic one because it matched measured expansions better, and this crystal may have been among those compared."]}, "caution": "Some of these results are doubtful; see the notes after them.", "values": {"mean_linear_thermal_expansion_at_300_K_by_r²SCAN_in_10⁻⁶/K": 18.0, "mean_linear_thermal_expansion_from_300_to_1000_K_by_r²SCAN_in_10⁻⁶/K": 18.9, "mean_Grüneisen_parameter_at_300_K_by_r²SCAN": 1.65, "thermal_pressure_coefficient_at_300_K_by_r²SCAN_in_MPa/K": 3.2, "Reuss_bulk_modulus_at_300_K_by_r²SCAN_in_GPa": "56.6 (and 61.1 at 0 K without vibrations)", "heat_capacity_at_constant_pressure_at_300_K_by_r²SCAN_in_J/(K·mol_of_atoms)": 23.9, "volume_at_300_K_with_vibrations_by_r²SCAN_in_Å³_per_atom": "20.18 (and 19.81 without them)", "mean_linear_thermal_expansion_at_300_K_in_the_full_quasi-harmonic_approximation_by_r²SCAN_in_10⁻⁶/K": 19.9, "share_of_the_positive_part_of_the_expansion_at_300_K_that_modes_with_a_negative_Grüneisen_parameter_cancel_by_r²SCAN_in_%": 0}, "structure": {"cell": {"a": 6.195}, "sites": [["Ba", "4a", 0, 0, 0], ["F", "8c", 0.25, 0.25, 0.25]], "relaxed_in": "r²SCAN", "starting_structure": "a measured one from the Crystallography Open Database"}, "notes_on_the_results": {"notes": ["Thermal expansion, quasi-harmonic to first order, in the DFT code with r²SCAN. The phonons are frozen waves at 5 special wavevectors, in supercells of up to 12 atoms, with the crystal pulled and pushed by up to 0.8%. The wavevectors were chosen by the learned potentials PET-OMAD and PET-MAD, which give 21.8 and 17.6 × 10⁻⁶/K for the mean coefficient, on structures that the potentials relaxed and DFT didn't. In our tests such a set typically missed a denser one's mean coefficient by 1%, and one time in ten by 4%.", "At 300 K the mean linear coefficient is 18.0 × 10⁻⁶/K. The mean coefficient is 11.0 at 100 K, 16.5 at 200 K, 18.6 at 400 K, 18.8 at 500 K, 19.1 at 700 K and 19.2 at 1000 K, and averages 18.9 from 300 to 1000 K. By 1300 K its mean length has changed by over 1.7%, beyond which this first-order theory isn't trusted. At face value, and if the crystal stays solid, it gives 19.3 at 1300 K. The modes and the stiffness are kept as at 0 K, so a real crystal's coefficient usually rises further when hot.", "At 300 K the coefficient is the mean Grüneisen parameter, 1.65, times the heat capacity, 1.94 J/(K cm³), over three times the bulk modulus, 59.2 GPa by Reuss's bound, all at the volume that zero-point motion gives at 0 K. The first two multiply to the thermal pressure coefficient, by which the pressure rises at fixed volume: 3.20 MPa/K. The full quasi-harmonic approximation, which lets the crystal soften as it swells, gives 19.9 × 10⁻⁶/K, and in insulators tends to overshoot. Here the full approximation takes each frequency as a straight line in the strain. In our test on seven cubic crystals, a fifth to a third of its rise over the first-order value came from that simplification.", "The lowest third of the modes, at 96 cm⁻¹ on average and with 90% of their kinetic energy on Ba, have a Grüneisen parameter of 1.04, and add 4.0 × 10⁻⁶/K to the mean coefficient. For the middle third (185 cm⁻¹, 93% on F) those are 2.41 and 8.8, and for the highest (256 cm⁻¹, 97% on F) 1.53 and 5.2. In our test, a finer set of wavevectors typically moved such a parameter by under 0.1, but by up to 0.4, and a frequency by up to 6%. Modes with a negative Grüneisen parameter cancel under 1% of what the rest adds.", "Zero-point motion changes the static crystal's volume by +0.78%, and warming to 300 K by a further +1.09%, which makes 20.18 Å³ per atom. That takes the bulk modulus from the static crystal's 61.1 GPa to 56.6. The heat capacity at 300 K is 23.3 J/(K·mol of atoms) at constant volume, and 23.9 at constant pressure.", "The calculated modes' frequencies follow, in cm⁻¹ at the volume of 0 K, with each one's Grüneisen parameter under an even pressure in brackets. At q = (1/4, 1/4, 1/4), which stands for 12.5% of the zone: 2 × 47 (−0.05), 97 (1.80), 2 × 188 (2.57), 227 (1.59), 2 × 231 (1.73), 317 (1.19). At q = (1/2, 0, 0), which stands for 12.5% of the zone: 2 × 60 (0.76), 107 (1.27), 2 × 179 (2.72), 202 (2.01), 2 × 235 (1.65), 328 (1.17). At q = (3/4, 1/4, 1/4), which stands for 37.5% of the zone: 80 (0.63), 99 (1.02), 137 (1.84), 173 (2.37), 184 (2.38), 186 (2.48), 224 (1.80), 235 (1.50), 304 (1.25). At q = (1/2, 1/2, 0), which stands for 25.0% of the zone: 70 (0.31), 94 (1.25), 126 (1.67), 174 (2.74), 197 (1.97), 206 (2.19), 210 (1.99), 241 (1.41), 301 (1.26). At W, which stands for 12.5% of the zone: 97 (1.34), 2 × 127 (1.17), 153 (2.94), 170 (2.75), 2 × 205 (2.04), 244 (1.46), 300 (1.27). Here q is in the reciprocal axes of the conventional cell.", "In DFT the crystal is stable at the wavevectors that were calculated, near the volume that zero-point motion gives it, and hasn't been tested elsewhere. It is stable throughout the zone in the learned potentials PET-OMAD, PET-MAD and PET-OMat, on structures that the potentials relaxed and DFT didn't. Left out are defects, melting and other changes of phase, and any anharmonicity beyond the modes' shift with strain."], "on_the_method": {"caveats": ["The wavevectors were chosen by the learned potentials PET-OMAD and PET-MAD, which give 21.8 and 17.6 × 10⁻⁶/K for the mean coefficient, on structures that the potentials relaxed and DFT didn't. In our tests such a set typically missed a denser one's mean coefficient by 1%, and one time in ten by 4%.", "For the middle third (185 cm⁻¹, 93% on F) those are 2.41 and 8.8, and for the highest (256 cm⁻¹, 97% on F) 1.53 and 5.2. In our test, a finer set of wavevectors typically moved such a parameter by under 0.1, but by up to 0.4, and a frequency by up to 6%."]}}, "run_times": {"this_calculation": ["The learned potential PET-OMAD, relaxation, and quasi-harmonic phonons in supercells (3-atom unit cell): 39 s on 4 vCPUs (AMD EPYC).", "The learned potential PET-MAD, relaxation, and quasi-harmonic phonons in supercells (3-atom unit cell): 42 s on 4 vCPUs (AMD EPYC).", "The learned potential PET-OMat, relaxation, and quasi-harmonic phonons in supercells (3-atom unit cell): 40 s on 4 vCPUs (AMD EPYC).", "r²SCAN single point, 24 runs: from 2 s (3 atoms, 7×7×7 k-mesh) to 52 s (12 atoms, 36 k-points) on 4 vCPUs, summing to 7.4 min.", "Together these used 38 vCPU-minutes."]}}